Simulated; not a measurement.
{"formula": "PuP2S6", "space_group": "P4_2/m", "property": "band gap", "method": {"name": "HSE06, without phonons or spin–orbit coupling", "program": "dft", "known_error": "We have no test on such magnets, and in our tests on four magnetic dioxides of actinides HSE06 missed the measured gap by 0.3 eV on average."}, "notes": ["Whether the gap is direct is judged in the zone of the magnetic cell, which is twice as large as the crystal's primitive cell and folds its bands.", "Spin–orbit coupling, which is left out, splits a partly filled f shell, and may change this gap markedly.", "The remaining notes are on the crystal's structure and ground state.", "A partly filled 5f shell has several states in r²SCAN, and a calculation can end in one that is up to 0.1 eV per atom above the lowest, with another gap and another ranking of the magnetic orders.", "r²SCAN puts the filled 5f levels of plutonium too high and the empty ones too low, so the real gap may be much wider than r²SCAN's.", "r²SCAN+rVV10 can choose the wrong magnetic order, or give one to a crystal that really has none."], "caution": "The crystal's structure or ground state is in some doubt; see the notes after the results.", "structure": {"cell": {"a": 6.832, "c": 9.743}, "sites": [["Pu", "2e", 0, 0, 0.25], ["P", "4j", 0.0602, 0.3476, 0], ["S", "4j", 0.1808, 0.8276, 0], ["S", "8k", 0.2186, 0.3177, 0.1725]], "relaxed_in": "r²SCAN+rVV10", "starting_structure": "a guess, made by putting other elements into another crystal's structure, and relaxing or resizing it with learned potentials"}, "values": {"band_gap_eV": 1.32, "gap_type": "indirect", "least_direct_gap_eV": 1.38, "band_gap_with_spin_orbit_eV": null}, "ground_state": {"method": "r²SCAN+rVV10", "program": "dft", "energy_above_hull_meV_per_atom": 0, "band_gap_eV": 0.67, "band_gap_with_spin_orbit_eV": 0.69, "magnetic_order": "antiferromagnetic"}, "notes_on_the_results": {"notes": ["HSE06 with spin–orbit coupling isn't set up here for magnets. The change that the coupling makes in r²SCAN+rVV10 would leave a gap of 1.34 eV, but what it does to this partly filled shell there needn't hold in HSE06.", "The remaining notes are on the crystal's structure and ground state.", "The ground state's moments on plutonium are the spins alone, without the orbital moments that spin–orbit coupling brings. The real moments on plutonium, and their order, may be quite different, or they may vanish.", "In its magnetic order, a distortion strains the crystal by up to 1.5% and shifts atoms by up to 0.04 Å, which is averaged out in the structure that is given."]}, "run_times": {"this_property": ["HSE06 single point with band energies, 2 runs (36 atoms, 9 k-points, bands at 9 k-points, spin-polarised): 16 to 26 min each on 32 vCPUs (Intel Xeon).", "PBEsol+U single point, 2 runs (36 atoms, 6 k-points, spin-polarised): 32 s to 1.8 min each on 4 vCPUs (Intel Xeon).", "PBEsol+U search for the lowest filling of the orbitals (36 atoms, 6 k-points, spin-polarised, light settings): 5.1 min on 4 vCPUs (Intel Xeon).", "Together these used 23 vCPU-hours."]}}